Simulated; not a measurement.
{"fragment": "CHC(CH)N", "formula": "C3H2N", "face": "Mo(111)", "about": "Part of a network of reactions for the thermal atomic layer deposition of Mo on itself. The slab was cut from the crystal at rev-vdW-DF2's lattice (a = 3.149 Å), and is 9.7 Å thick, with its lowest 50% of atoms held. In rev-vdW-DF2 its surface energy is 8% above that of the lowest face that was tried, (110). In rev-vdW-DF2's tests of this slab with Cl, CO and an adatom, a finer k-mesh than the energies' moved an energy of adsorption by up to 0.03 eV (1.5%), a wider cell (where the site was the same) by 0.010 eV (0.6%), and more held layers by 0.06 eV (3.7%), where the percentages are of those energies' mean size.", "method": "Plane-wave PAW DFT. rev-vdW-DF2 made the structures and vibrations, from starts that learned potentials proposed, and r²SCAN+rVV10, optB88-vdW and RPBE are single points on those structures. optB88-vdW is close kin to rev-vdW-DF2, so their agreement shows little, and RPBE has no dispersion, so it binds large fragments too weakly. A star marks what is adsorbed. Each fragment is alone in its cell on a clean face, where a film that grows is crowded and rough. Energies are electronic, with no zero-point energy unless they say so. The slab is Mo84, with its lowest 42 atoms held, in a cell of 1.20 nm² by 25 Å, with a dipole correction. Its k-mesh is 2×2 shifted for structures and 3×3 shifted for energies, which are extrapolated from a Gaussian smearing of 0.2 eV. Each energy had a search for lower electronic states. rev-vdW-DF2's also tested for a magnet, and the other methods have spin only where it found one. Free molecules and solids were relaxed in rev-vdW-DF2 too, in cells and meshes of their own, and each method has one cutoff for them and the slab. Atoms count as bonded within 1.22 times the sum of their covalent radii plus 0.1 Å, and hollows of different stacking aren't told apart. Wavenumbers are with the slab held still, so by the reduced mass the stretch of a bond to one of its atoms is too low, by up to about half where that atom is much the lighter.", "search": "The learned potential PET-MAD relaxed 112 starts, which were made by docking it at random sites. It then tried 64 changes to the lowest. Another learned potential relaxed 144 more starts. DFT relaxed 2 of the proposed structures.", "known_errors": ["Against 9 binding energies of H, O and small molecules on Ru, Rh and Ir, derived from measurements, the mean absolute error was 0.33 eV (29% of the mean size) in rev-vdW-DF2, 0.49 (43%) in r²SCAN+rVV10, 0.33 (29%) in optB88-vdW and 0.29 (25%) in RPBE. In rev-vdW-DF2, all of them were too strong. RPBE's error is mostly that of NH₃ and two alkanes, which it binds too weakly or not at all. In rev-vdW-DF2, 7 differences between them of over 0.2 eV (0.61 on average) were 25% off, and 100% had the right sign. So rev-vdW-DF2 missed our pass mark (0.2 eV and 25%, with differences under 50% off and 85% right in sign). Trends between faces are barely tested. No measured case had a halogen, a precursor or a large ligand, or was on Mo or a compound.", "A random 75 early fragments were searched again, about three times as hard and from another seed. In rev-vdW-DF2 that found a state over 0.1 eV lower (3% of a mean formation energy) in 6 of them, by at most 0.8 eV. The larger ones among them had had about 50 to 65 starts on PET-MAD, where later ones have 112."], "first_starts_that_became_something_else_on_PET-MAD": {"cyclo[C(N)CHCH]*": 3, "cyclo[C(CH)CHN]*": 2, "CHCHCN*": 1, "CHCN* + CH*": 1}, "formation_energy_eV": {"reaction": "3 CH4(g) + NH3(g) → CHC(CH)N* + 6.5 H2(g)", "rev-vdW-DF2": 2.2, "r²SCAN+rVV10": 2.55, "optB88-vdW": 2.31, "RPBE": 3.79, "range": "1.59 eV, 59% of their mean size (0.35 eV without RPBE)", "signs": "agree"}, "in_rev-vdW-DF2": {"bonded": "C to 3 Mo (×2); C to 2 Mo; N to 4 Mo", "bonds_to_the_slab_Å": {"C1–Mo(s)": [2.24, 2.34, 2.44], "C3–Mo(s)": [2.3, 2.68], "C4–Mo(s)": [2.24, 2.35, 2.44], "N6–Mo(s)": [2.08, 2.12, 2.19, 2.21]}, "own_bonds_Å": {"C1–H2": 1.1, "C1–C3": 1.46, "C3–C4": 1.45, "C4–H5": 1.1, "C3–N6": 1.42}, "bader_charge_e": -2.24, "bader_charges_e": {"C1": -0.61, "H2": 0.03, "C3": 0.23, "C4": -0.61, "H5": 0.03, "N6": -1.32}, "work_function_eV": {"clean": 4.27, "with_it": 4.14}, "d_band_centre_of_the_bonded_atoms_when_clean_eV": -0.17, "largest_move_of_a_slab_atom_Å": 0.25, "wavenumbers_cm-1": "260 282 292 348 364 429 524 542 580 627 678 892 972 983 1128 1211 2997 2999", "poses_and_their_eV_above_it_on_the_structures_mesh": [["C to 3 Mo (×2); C to 2 Mo; N to 4 Mo", 0.0], ["C to 2 Mo (×2); C to 4 Mo; H to 1 Mo; N to 1 Mo", 1.33]], "structure_Å": "C1 0.00 0.00 1.28; H2 0.47 0.21 2.25; C3 -0.79 -1.21 1.10; C4 -0.51 -2.63 1.28; H5 -0.14 -3.00 2.25; N6 -1.95 -0.99 0.33; Mo(s) 0.70 0.87 -0.66; Mo(s) 1.25 -1.60 0.11; Mo(s) -1.76 1.19 0.08; Mo(s) -1.02 -1.17 -1.57; Mo(s) -0.17 -3.69 -0.66; Mo(s) -2.58 -3.09 0.07; Mo(s) -3.73 -0.65 -0.70"}, "run_times": ["a search for a fragment's poses with the learned potential PET-MAD (90 atoms): 555 s on 16 vCPUs (Intel Xeon).", "relaxations with a learned potential, and not DFT (90 atoms): 16 s on one shared H100.", "rev-vdW-DF2 relaxation of a slab, 3 runs (84 to 90 atoms): 71 to 153 s each on 16 vCPUs (AMD EPYC, Intel Xeon).", "rev-vdW-DF2 single point on a slab, with a search for lower electronic states, 3 runs (84 to 90 atoms): 55 to 1,424 s each on 16 vCPUs (AMD EPYC, Intel Xeon).", "r²SCAN+rVV10 single point on a slab, with a search for lower electronic states, 2 runs (84 to 90 atoms): 183 to 298 s each on 16 vCPUs (AMD EPYC, Intel Xeon).", "optB88-vdW single point on a slab, with a search for lower electronic states, 2 runs (84 to 90 atoms): 81 to 294 s each on 16 vCPUs (Intel Xeon).", "RPBE single point on a slab, with a search for lower electronic states, 2 runs (84 to 90 atoms): 77 to 168 s each on 16 vCPUs (AMD EPYC, Intel Xeon).", "rev-vdW-DF2 force constants of an adsorbate by finite differences in the DFT code (90 atoms): 1,114 s on 16 vCPUs (Intel Xeon)."]}